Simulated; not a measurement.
{"property": "migration barrier of a dopant or an impurity", "host": "CaF2", "host_structure": "fluorite-type", "guest": "Mg", "defect": "interstitial Mg", "charge": 2, "unpaired_electrons": 0, "choice_of_charge": "Only this charge was tried. It needn't be the stable one at a given Fermi level.", "definition": "The highest point of the lowest path that was found on which the guest can travel without end in at least one direction, counted from the defect's lowest form (a form is a relaxed local minimum), at a fixed charge and spin. As for diffusion in equilibrium, the path needn't pass through that form, though a guest that starts there has to get out of it first. The guest may take a host atom's site while that atom stays beside it (within 3.3 Å for the lowest form, unless the path has a lower one, and about 4.7 Å on the way, or 0.3 Å more in the larger cell). It leaves out the energy to form the defect, and any trapping at others.", "method": "Plane-wave PAW DFT in our DFT code, on the host's r²SCAN lattice, with the supercell fixed and all atoms free. Forms were relaxed from many starts and joined by climbing-image elastic bands, in r²SCAN at 420 eV, in 81 sites with one mean-value k-point. The search then went on from its low forms and hops in 324 sites with the Γ point. In all it took 88 relaxations and 69 bands in r²SCAN. r²SCAN's barrier is from single points on the deciding structures, at 520 eV with one mean-value k-point. HSE06's adds to each of those the change from r²SCAN to HSE06 in the 81-site cell, where both relaxed the forms and the bands. HSE06 had no search of its own. The barrier has no spin polarisation. Single points at 420 eV, with the searches' k-points, then tested the lowest form and the highest saddle against r²SCAN's triplet and, if that lay under 2.5 eV above, against a start with opposite spins. Warnings about magnetism can come from those. A charged cell has a uniform background, and no correction, which would nearly cancel in a barrier. There is no zero-point, thermal, spin–orbit or added dispersion term.", "known_errors": "Against measured barriers of interstitials, r²SCAN missed 13 in covalent semiconductors, mostly silicon, by 0.11 eV on average (at worst 0.75 too low); 5 of H, Li and He in TiO₂, SnO₂ and In₂O₃ by 0.42 eV on average (at worst 1.15 too low); and 10 loosely measured ones, most in nitrides, by 0.43 eV on average (at worst 1.15 too low). HSE06 did about as well. None was of a halogen or in HfO₂, ZrO₂ or Al₂O₃, and a measured barrier can include trapping or be along a harder direction. The search can miss a lower form or path. A second one, with other random starts and twice the effort, moved 3 of 97 barriers by over 0.1 eV. VASP, on the same structures, came within 0.02 eV of 18 r²SCAN barriers of closed-shell defects in hosts with a gap, on average, and 0.11 at worst.", "migration_barrier_eV": {"r2SCAN": 2.09, "HSE06": 2.0}, "r2SCAN_barrier_is_for_travel": "in all three dimensions", "directions": {"about": "These are r²SCAN's as relaxed, and those by extent count from form A. Directions and planes are in the conventional cell, and stand for their equivalents, which together may span more dimensions than one path does. All but the lowest had a lighter search, and so are upper bounds.", "r2SCAN_barriers_by_extent_of_travel_eV": {"in all three dimensions": 2.09}}, "path": {"about": "Structures and energies here are r²SCAN's as relaxed, before the final single points, and energies count from form A. A letter stands for all of a form's copies by symmetry, and a hop may be taken either way. Up to five of the lowest forms are listed, with those on the path. Other atoms than those named may lie well off their sites.", "forms": {"A": {"r2SCAN_energy_eV": 0.0, "is": "Mg between the sites. Nearest to the guest are 4 F at 2.00 to 2.01 Å and 4 F at 2.28 to 2.35 Å."}, "B": {"r2SCAN_energy_eV": 0.61, "is": "Mg 0.6 Å from a site of Ca, with a displaced Ca atom 3.1 Å from it. Nearest to the guest are 6 F at 1.97 to 2.12 Å."}, "C": {"r2SCAN_energy_eV": 0.61, "is": "Mg 0.7 Å from a site of Ca, with a displaced Ca atom 3.2 Å from it. Nearest to the guest are 5 F at 1.95 to 2.01 Å."}, "D": {"r2SCAN_energy_eV": 1.6, "is": "Mg on a site of F, with a displaced F atom 4.2 Å from it. Nearest to the guest are 6 F at 1.91 to 2.01 Å."}, "E": {"r2SCAN_energy_eV": 1.99, "is": "Mg 0.8 Å from a site of F, with a displaced F atom 1.8 Å from it. Nearest to the guest are 5 F at 1.84 to 1.97 Å."}, "F": {"r2SCAN_energy_eV": 2.09, "is": "Mg between the sites, with a displaced F atom 1.9 Å from it, and a host atom on another element's site. Nearest to the guest are 6 F at 1.87 to 2.07 Å."}}, "hops": [{"hop": 1, "between": ["A", "E"], "largest_moves": "Mg by 1.6 Å, F by 1.3 Å and F by 1.1 Å", "r2SCAN_energies_along_it_eV": [0.0, 0.13, 0.73, 1.65, 2.09, 1.99], "is_the_highest": true}, {"hop": 2, "between": ["D", "E"], "largest_moves": "F by 1.6 Å, F by 1.5 Å and Mg by 0.7 Å", "r2SCAN_energies_along_it_eV": [1.6, 1.73, 1.97, 2.06, 2.03, 1.99]}, {"hop": 3, "between": ["D", "D"], "largest_moves": "F by 2.1 Å and F by 2.1 Å", "r2SCAN_energies_along_it_eV": [1.6, 1.7, 1.89, 1.91, 1.87, 1.7, 1.6]}], "a_sequence_of_hops_that_repeats": [1, 2, 3, 2, 1], "at_the_highest_saddle": "Nearest to the guest are 4 F at 1.85 to 1.92 Å."}, "r2SCAN_as_relaxed_by_sites_in_the_supercell_eV": {"81": 2.36, "324": 2.09, "81, for the larger cell's form and saddle": 2.34}, "structures": {"about": "The cells are the host's r²SCAN ones. The atoms are those within 4.5 Å of the guest, in Å from it, as r²SCAN relaxed them. The saddle needn't lie beside the lowest form.", "space_group": "Fm-3m (225)", "conventional_cell_ang": [[5.439, 0.0, 0.0], [0.0, 5.439, 0.0], [0.0, 0.0, 5.439]], "supercell_ang": [[0.0, 0.0, 16.316], [16.316, 0.0, 0.0], [0.0, 16.316, 0.0]], "lowest_form": ["Mg 0.00 0.00 0.00", "F -1.17 -1.13 -1.16", "F -1.15 1.17 1.14", "F 1.14 1.17 -1.15", "F 1.16 -1.14 1.17", "F 1.32 -1.31 -1.32", "F -1.33 -1.32 1.33", "F 1.34 1.35 1.34", "F -1.35 1.36 -1.35", "Ca -0.01 -2.93 0.00", "Ca 2.94 0.03 0.00", "Ca 0.00 0.02 2.95", "Ca -0.02 0.03 -2.95", "Ca -2.95 0.03 -0.01", "Ca -0.01 2.96 0.00", "F 1.38 -4.01 1.39", "F -1.40 -4.01 -1.39", "F 4.03 -1.36 1.39", "F 1.38 -1.36 4.03", "F -1.40 -1.36 -4.03", "F 4.02 1.41 -1.39", "F -4.04 -1.36 -1.39", "F -1.40 1.41 4.02", "F 1.38 1.41 -4.03", "F -4.03 1.41 1.39", "F 1.38 4.05 -1.39"], "highest_saddle": ["Mg 0.00 0.00 0.00", "F 1.30 -0.10 1.30", "F 0.66 0.53 -1.65", "F -1.65 0.53 0.66", "F 0.28 -1.88 0.28", "F 0.55 2.24 0.55", "Ca -0.97 2.34 -0.97", "Ca 2.45 -0.98 -0.76", "Ca -0.76 -0.98 2.45", "F -1.98 0.60 -1.98", "F 0.86 -2.10 -2.15", "F -2.15 -2.10 0.86", "F -1.96 -2.13 -1.96", "Ca 2.14 1.83 2.14", "Ca -0.67 -0.89 -3.45", "Ca -3.45 -0.89 -0.67", "F 3.62 0.49 0.60", "F 0.60 0.49 3.62", "Ca -0.72 -3.62 -0.72", "F 0.64 3.33 -2.09", "F -2.09 3.33 0.64", "F 3.42 0.51 -2.11", "F -2.11 0.51 3.42", "F 3.39 -2.32 0.71", "F 0.71 -2.32 3.39", "Ca 2.11 1.93 -3.44", "Ca -3.44 1.93 2.11"]}, "warnings_in_any_run_including_those_set_aside": {"cutoff_below_recommended": "The cutoff of 420 eV is below the recommended 500 eV.", "neb_end_point": "The last end point is at least 1.223 eV higher than another geometry on the same side of the energy maximum, so the barrier from this end point is underestimated.", "lost_moment": "An atom or the cell lost its initial magnetic moment."}, "run_times": ["a first look at one charge, with several r²SCAN relaxations side by side, in our DFT code (82 atoms): 100 s on 16 vCPUs (AMD EPYC).", "a stretch of the search, which is many r²SCAN relaxations and elastic bands, in our DFT code, 2 runs (82 to 325 atoms): 4,138 to 6,491 s each on 16 vCPUs (AMD EPYC).", "r²SCAN single point, in our DFT code, 2 runs (82 atoms): 23 to 24 s each on 16 vCPUs (AMD EPYC).", "r²SCAN single point, at the higher cutoff and on the finer mesh, in our DFT code, 6 runs (325 atoms): 145 to 177 s each on 16 vCPUs (AMD EPYC).", "relaxations in r²SCAN and then in HSE06, in our DFT code (82 atoms): 61 s on 16 vCPUs (AMD EPYC).", "elastic bands in r²SCAN and then in HSE06, with their ends' relaxations, in our DFT code, 5 runs (82 atoms): 273 to 444 s each on 16 vCPUs (AMD EPYC).", "HSE06 single point, in our DFT code (82 atoms): 55 s on 16 vCPUs (AMD EPYC).", "r²SCAN single points that test a closed shell against spin-polarised states, in our DFT code, 3 runs (82 to 325 atoms): 49 to 392 s each on 16 vCPUs (AMD EPYC)."]}